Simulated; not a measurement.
{"formula": "V3Cr2B6", "space_group": "Cmmm", "property": "relaxed structure and formation energy", "method": {"name": "r²SCAN", "program": "dft", "known_error": "On alloys and other crystals with few anions or none in our tests, it missed measured formation enthalpies by 0.05 eV per atom and volumes by 1.5% on average. Its competing phases and elements may have used any of our builds. Put on one zero, their energies agreed within 0.13 meV per atom in nine of ten, but about one magnetic run in fifty ended in another state."}, "notes": ["A learned potential took the relaxation's first steps, and DFT finished it. No distortion of lower symmetry was looked for, except any that an order of spins or orbitals brings, so the crystal may be unstable against one.", "The hull is built from a list of measured and predicted phases of these elements, in the same method. Most of those were relaxed by a learned potential and then loosely by DFT, which in a few left the potential's cell as it was.", "In our tests the cohesive energies of 22 transition metals missed by 0.4 eV per atom on average, and a compound carries its elements' errors in proportion.", "The states at the Fermi level are averaged over about 0.1 eV.", "A label such as V1 counts that element's sites, in the structure's order.", "The formation energy is relative to bcc V, antiferromagnetic bcc Cr and α-rhombohedral B.", "Our list of phases has no other structure of this formula, so none was compared.", "r²SCAN puts the magnetic metals Cr, Fe and Co too low in energy beside many of their compounds, so one that has been made can seem unstable, most of all where that element is among its competing phases. In our tests, the formation energies of CoSb, Co₂P, Zr₂Co, HfCo₂, FeGe, FeSi and Cr₃Si lay about 0.1 to 0.2 eV per atom above measured ones, but those of Pt's alloys with Cr or Fe (CrPt₃, FePt, FePt₃ and Fe₃Pt) lay about as far below."], "structure": {"cell": {"a": 2.948, "b": 20.958, "c": 2.972}, "sites": [["V", "2a", 0, 0, 0], ["V", "4j", 0, 0.1939, 0.5], ["Cr", "4i", 0, 0.3831, 0], ["B", "4i", 0, 0.2741, 0], ["B", "4j", 0, 0.0858, 0.5], ["B", "4j", 0, 0.4587, 0.5]], "relaxed_in": "r²SCAN", "before_relaxation": {"source": "a calculated one, made by putting other elements into a structure from the Materials Project or the Crystallography Open Database and relaxing it with the learned potential PET-OMat", "space_group": "Cmmm", "cell": {"a": 2.956, "b": 21.151, "c": 2.977}, "sites": [["V", "2a", 0, 0, 0], ["V", "4j", 0, 0.1939, 0.5], ["Cr", "4i", 0, 0.3836, 0], ["B", "4i", 0, 0.2737, 0], ["B", "4j", 0, 0.0855, 0.5], ["B", "4j", 0, 0.4589, 0.5]]}}, "values": {"formation_energy_eV_per_atom": -0.699, "energy_above_hull_meV_per_atom": 16, "cohesive_energy_eV_per_atom": 5.98, "band_gap_eV": 0.0, "states_at_fermi_level_per_eV_per_atom": 0.5, "unenhanced_sommerfeld_coefficient_mJ_per_K2_per_mol_of_atoms": 1.19, "density_g_per_cm3": 5.82, "volume_Å3_per_atom": 8.35, "magnetic_order": "none", "dimensions_of_bonding": 3, "is_polar": false, "nearest_neighbours_Å": {"B–B": 1.73, "Cr–B": 2.17, "V–B": 2.2}, "neighbours": {"V1": "12 B (8 at 2.26 and 4 at 2.33 Å), 4 Cr at 2.86 Å and 4 V (2 at 2.95 and 2 at 2.97 Å)", "V2": "7 B (4 at 2.20, 2 at 2.24 and 1 at 2.27 Å), 4 Cr at 2.64 Å and 6 V (2 at 2.77, 2 at 2.95 and 2 at 2.97 Å)", "Cr": "7 B (2 at 2.17, 4 at 2.19 and 1 at 2.28 Å), 6 V (4 at 2.64 and 2 at 2.86 Å) and 4 Cr (2 at 2.95 and 2 at 2.97 Å)", "B1": "2 B at 1.79 Å (111° apart), 6 V (4 at 2.20 and 2 at 2.24 Å) and 1 Cr at 2.28 Å", "B2": "2 B at 1.74 Å (115° apart), 4 Cr at 2.19 Å and 3 V (1 at 2.27 and 2 at 2.33 Å)", "B3": "3 B (1 at 1.73 and 2 at 1.74 Å), 2 Cr at 2.17 Å and 4 V at 2.26 Å"}, "lowest_mixture_of_other_formulas": [{"formula": "V3B4", "space_group": "P-4m2", "share_of_atoms": 0.636, "formation_energy_eV_per_atom": -0.882, "structure_is_from": "our own calculations"}, {"formula": "CrB", "space_group": "I4_1/amd", "share_of_atoms": 0.364, "formation_energy_eV_per_atom": -0.424, "structure_is_from": "the Materials Project"}], "energy_above_that_mixture_meV_per_atom": 16}, "notes_on_the_results": {"notes": ["No lower state came from starting with parallel or opposed spins. The first, coarse run had moments, which died in the relaxation."]}, "run_times": {"relaxation_and_ground_state": ["The learned potential PET-OMat, first guess at the structure, which DFT may not use (11 atoms): 11 s on 4 vCPUs (Intel Xeon).", "r²SCAN single point, 2 runs (11 atoms): 10 s (120 k-points, spin-polarised) and 10 s (1,040 k-points) on 4 vCPUs (AMD EPYC 9R45).", "r²SCAN relaxation (11 atoms, 585 k-points, spin-polarised, 6 steps): 22 s on 16 vCPUs (AMD EPYC).", "r²SCAN relaxation (11 atoms, 585 k-points, spin-polarised, 6 steps): 42 s on 4 vCPUs (AMD EPYC).", "r²SCAN single point, 15 runs (spin-polarised, light settings): from 8 s (11 atoms, 585 k-points) to 33 s (22 atoms, 400 k-points) on 16 vCPUs (AMD EPYC), summing to 4.9 min.", "r²SCAN single point, 4 runs (11 atoms, light settings): from 9 s (585 k-points) to 12 s (630 k-points) on 4 vCPUs (AMD EPYC), summing to 42 s.", "r²SCAN single point, 3 runs (11 atoms, spin-polarised, light settings): from 19 s (585 k-points) to 34 s (800 k-points) on 16 vCPUs (AMD EPYC), summing to 77 s.", "r²SCAN relaxation, 4 runs (spin-polarised): from 26 s (11 atoms, 480 k-points, 11 steps) to 40 s (22 atoms, 240 k-points, 8 steps) on 16 vCPUs (AMD EPYC), summing to 2.2 min.", "r²SCAN single point with band energies (11 atoms, 585 k-points, bands at 496 k-points): 19 s on 4 vCPUs (AMD EPYC 9R45).", "Together these used 2.5 vCPU-hours."]}}